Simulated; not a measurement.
{"material": "amorphous SiO₂/largely crystalline HfO₂ with an oxide layer of 50% Ge and 50% Pm", "family": "dipole layers between amorphous silica and largely crystalline hafnia", "design": {"dopant": "Pm", "codopant": "Ge", "share": 50}, "added_cations_1e14_per_cm2": {"Ge": 3.63, "Pm": 3.63}, "method": "Learned potentials made this structure. NEP89 quenched the two films, and PET-MAD relaxed them, and then, with every mass set to 25 u, melted the middle of the stack at 5000 K, held it at 3200 K for 4.5 ps, cooled it to 1400 K in 9 ps and then to 100 K, and relaxed it. r²SCAN in our DFT code at 500 eV (PAW, Γ point, dipole correction) then relaxed it for up to 12 steps, towards 0.12 eV/Å. Atoms tagged 0 stayed where the potentials put them, and those tagged 2 moved as one body. The undoped stacks' and crystalline oxides' values were calculated beforehand in our DFT code, with the same PAW files. A threshold shift is the vacuum step of a blank, which is the same stack with a layer of HfO₂, less this stack's. The learned potential is poor for open 4f shells, so it melted La in place of Pm, and only the DFT relaxation tells the two apart. There Pm is trivalent, with its 4f electrons held in the core, so their levels are left out of the gap.", "check_against_measurements": "This method missed its check: for six elements, differences between mean shifts were 0.32 V off, where 0.25 was allowed and predicting no change gives 0.44. That supports a large change's direction, and not its size. The other quantities are unchecked. No measured shift was compared for Ge. No measured shift was compared for Pm.", "limits": "There is no silicon channel, gate metal or fixed charge, and the layer was put at the interface by hand. The potentials have no explicit long-range electrostatics. PET-MAD's energies favour large dipoles more than r²SCAN's do, so it probably exaggerates differences between layers. The slab's free faces can set its gap. The melt's height is fixed by an assumed volume for each oxide, which the added thickness mostly repeats.", "note": "This is one small glass. Its step scatters from glass to glass by 0.6 to 1.2 V, depending on the layer, so only the mean of many is a prediction. A state's shares are as our DFT code divides it among the atoms, and another division would give other shares.", "caution": "Some of these results are doubtful; see the notes after them.", "zero_of_the_shifts": "The blank only adds HfO₂ to HfO₂, which should shift nothing, yet its vacuum step lies 0.26 ± 0.05 V from that of the stack with no layer, for an unknown cause. So the zero of these shifts is unsure by about that much, and those from the blank were mostly more negative than the measured ones. This layer's mean shift is negative from the blank and positive from the stack with no layer, so the calculation doesn't show which way it moves a threshold.", "threshold_shift_of_all_cells_V": {"mean": -0.233, "standard_error": 0.072, "cells": 126, "mean_from_the_stack_with_no_layer": 0.036}, "r2SCAN": {"vacuum_step_hafnia_less_silica_eV": -1.777, "slab_gap_eV": 3.505, "highest_filled_state_shares": {"O": 0.96, "Si": 0.01, "Hf": 0.0, "Ge": 0.02, "Pm": 0.01}, "lowest_empty_state_shares": {"O": 0.43, "Si": 0.0, "Hf": 0.56, "Ge": 0.0, "Pm": 0.01}, "threshold_shift_V": 0.354, "largest_force_left_eV_per_angstrom": 0.097, "dopants": {"Ge": {"effective_coordination_number": 4.06, "oxygen_bond_angstrom": 1.779, "share_of_its_oxygens_on_Si": 0.47, "share_of_its_oxygens_on_Hf": 0.33}, "Pm": {"effective_coordination_number": 4.72, "oxygen_bond_angstrom": 2.334, "share_of_its_oxygens_on_Si": 0.28, "share_of_its_oxygens_on_Hf": 0.56}}, "Si_O_Si_bridges": 42, "oxygens_on_one_Si": 12, "O_O_bonds": 0}, "structure_from_the_learned_potentials": {"cell_angstrom": [10.5, 10.5, 29.0], "elements": "O O Si O O O O O O Si Si O Si Si Si O O O Si O O O Si O O O Si Si O O Si O O O Si O Si O O Si O O O O O Si O Si O Si Si O O Si Si Si O O O O O Si O O O O Si Si O O O O Hf Hf O Hf O O Hf O Hf O O Hf Hf O Hf O Hf O O O O O O Hf O O O O O Hf O Hf O O Hf Hf O O Hf O O O O O O O O O Hf O O O O Hf O O Hf Hf Hf O O Hf O Hf Hf O O O O O Hf O Ge O Pm O O O Ge O Pm O O O Pm O O Pm O O Ge O O Ge", "tags": "1000010001111101010001000001111010010001110111011001110010010001001010101112121211112221212222111111221111212121222121221211221211112222222211221111111111111111111111", "positions_angstrom": [[5.226, 4.267, 10.148], [2.27, 1.735, 8.36], [4.449, 5.534, 6.162], [8.019, 7.15, 5.169], [8.524, 3.012, 6.394], [8.175, 8.011, 11.854], [5.318, 6.712, 5.421], [0.569, 9.319, 8.61], [6.514, 10.289, 7.66], [3.004, 0.747, 9.478], [9.729, 8.161, 11.516], [5.887, 9.159, 9.828], [2.457, 6.406, 15.09], [1.372, 10.101, 11.856], [6.81, 8.898, 8.477], [4.411, 5.916, 18.108], [5.598, 1.404, 5.797], [8.328, 9.027, 9.072], [6.651, 0.181, 6.062], [6.735, 7.722, 7.367], [9.37, 0.597, 7.813], [10.311, 9.701, 11.587], [8.494, 4.187, 7.507], [1.124, 5.967, 8.285], [9.398, 8.479, 6.86], [2.342, 7.92, 7.138], [1.857, 1.486, 6.772], [10.093, 3.539, 10.098], [4.443, 0.95, 10.283], [2.248, 8.722, 11.792], [7.875, 1.944, 11.782], [7.057, 4.287, 8.207], [4.666, 4.41, 12.693], [2.818, 5.676, 6.068], [5.484, 4.293, 8.552], [6.718, 5.511, 14.228], [4.62, 2.615, 6.294], [8.17, 0.663, 5.625], [8.886, 5.684, 7.09], [5.691, 9.344, 13.838], [1.082, 3.147, 10.541], [7.106, 9.485, 14.769], [1.88, 10.378, 6.54], [10.031, 5.134, 10.404], [2.516, 6.775, 13.513], [0.603, 6.198, 9.839], [4.791, 5.529, 7.757], [1.743, 7.231, 12.191], [5.564, 10.181, 12.397], [1.972, 9.331, 7.773], [1.638, 6.504, 6.818], [9.05, 2.646, 10.944], [1.742, 0.456, 13.161], [5.946, 4.414, 11.611], [9.27, 1.555, 6.49], [6.573, 7.714, 5.748], [10.241, 7.549, 10.084], [0.367, 1.914, 6.213], [4.869, 4.063, 5.562], [7.126, 0.876, 10.787], [4.868, 2.918, 7.896], [9.285, 6.987, 6.208], [3.149, 9.836, 8.765], [6.739, 3.086, 12.064], [9.59, 3.572, 8.535], [6.321, 9.27, 5.275], [5.762, 10.485, 10.817], [9.541, 9.507, 8.116], [1.925, 0.62, 10.686], [3.066, 2.214, 5.975], [1.894, 6.252, 10.887], [0.346, 6.641, 5.817], [4.561, 4.615, 19.666], [8.446, 4.53, 19.626], [9.93, 0.608, 20.179], [3.009, 0.787, 22.293], [8.489, 0.19, 18.008], [8.259, 9.878, 21.814], [4.833, 9.531, 19.746], [6.508, 7.474, 23.828], [9.709, 1.711, 18.125], [2.912, 3.34, 20.05], [10.059, 5.84, 20.189], [6.381, 3.027, 16.983], [10.009, 6.034, 22.305], [3.005, 4.66, 23.778], [8.262, 3.37, 23.401], [4.522, 8.692, 17.938], [4.76, 8.621, 23.399], [8.677, 5.801, 18.105], [1.26, 7.15, 22.012], [4.758, 1.905, 22.008], [4.76, 7.153, 22.01], [3.007, 9.911, 23.761], [8.497, 7.18, 14.269], [8.117, 9.859, 19.729], [3.82, 5.459, 15.256], [4.848, 2.974, 18.381], [7.262, 1.903, 15.656], [9.831, 8.599, 19.816], [10.008, 7.473, 23.827], [3.009, 6.034, 22.305], [3.214, 0.528, 19.96], [1.298, 4.584, 19.606], [4.87, 3.294, 15.382], [6.656, 8.429, 19.506], [6.508, 6.037, 22.302], [2.937, 1.981, 18.509], [10.013, 2.22, 23.821], [1.902, 3.607, 17.752], [8.259, 8.624, 23.399], [1.175, 8.656, 18.032], [8.264, 4.629, 21.822], [1.263, 1.904, 22.003], [1.255, 9.876, 21.814], [7.913, 2.95, 18.403], [6.511, 9.916, 23.771], [1.213, 6.113, 18.228], [4.764, 9.877, 21.815], [10.014, 4.662, 23.779], [1.169, 9.845, 19.671], [3.009, 2.217, 23.828], [6.505, 5.309, 19.98], [2.608, 7.64, 16.098], [4.755, 4.626, 21.822], [4.758, 3.37, 23.403], [6.383, 0.434, 20.153], [6.51, 4.663, 23.773], [2.911, 7.381, 18.285], [2.738, 3.566, 15.841], [10.084, 7.28, 18.399], [6.814, 4.849, 16.66], [8.258, 7.153, 22.01], [10.011, 0.785, 22.295], [6.509, 2.223, 23.824], [1.259, 8.62, 23.399], [6.509, 0.788, 22.296], [3.012, 7.47, 23.831], [10.008, 9.914, 23.77], [8.26, 1.904, 22.008], [2.937, 8.556, 19.943], [2.977, 5.887, 20.159], [1.262, 3.369, 23.401], [1.259, 4.625, 21.819], [8.743, 2.082, 14.749], [10.217, 9.563, 14.978], [2.22, 10.114, 15.354], [2.055, 3.014, 14.167], [1.326, 5.323, 15.494], [4.38, 9.689, 14.683], [7.216, 6.901, 12.95], [0.166, 7.32, 12.587], [9.181, 5.312, 15.556], [8.763, 7.92, 16.783], [3.099, 1.627, 16.514], [10.181, 3.344, 19.419], [6.401, 7.042, 17.582], [6.835, 5.752, 11.622], [8.424, 1.277, 13.173], [2.559, 2.671, 12.114], [9.053, 3.696, 14.19], [5.752, 7.787, 13.321], [5.208, 4.71, 14.39], [1.15, 0.898, 18.325], [9.914, 1.97, 16.121], [8.723, 8.771, 15.16]]}, "structure_after_r2SCAN": {"cell_angstrom": [10.5, 10.5, 29.0], "elements": "O O Si O O O O O O Si Si O Si Si Si O O O Si O O O Si O O O Si Si O O Si O O O Si O Si O O Si O O O O O Si O Si O Si Si O O Si Si Si O O O O O Si O O O O Si Si O O O O Hf Hf O Hf O O Hf O Hf O O Hf Hf O Hf O Hf O O O O O O Hf O O O O O Hf O Hf O O Hf Hf O O Hf O O O O O O O O O Hf O O O O Hf O O Hf Hf Hf O O Hf O Hf Hf O O O O O Hf O Ge O Pm O O O Ge O Pm O O O Pm O O Pm O O Ge O O Ge", "tags": "1000010001111101010001000001111010010001110111011001110010010001001010101112121211112221212222111111221111212121222121221211221211112222222211221111111111111111111111", "positions_angstrom": [[5.128, 4.27, 10.115], [2.27, 1.735, 8.36], [4.449, 5.534, 6.162], [8.019, 7.15, 5.169], [8.524, 3.012, 6.394], [7.982, 8.101, 11.637], [5.318, 6.712, 5.421], [0.569, 9.319, 8.61], [6.514, 10.289, 7.66], [2.988, 0.757, 9.45], [9.549, 8.219, 11.333], [5.843, 9.171, 9.799], [2.075, 6.436, 14.943], [1.192, 10.146, 11.732], [6.81, 8.898, 8.477], [3.703, 5.85, 17.881], [5.598, 1.404, 5.797], [8.315, 9.065, 9.07], [6.651, 0.181, 6.062], [6.735, 7.722, 7.367], [9.37, 0.597, 7.813], [10.15, 9.762, 11.364], [8.494, 4.187, 7.507], [1.124, 5.967, 8.285], [9.398, 8.479, 6.86], [2.342, 7.92, 7.138], [1.857, 1.486, 6.772], [10.07, 3.542, 10.102], [4.417, 1.029, 10.189], [2.087, 8.79, 11.705], [7.774, 1.969, 11.672], [7.057, 4.287, 8.207], [4.482, 4.348, 12.635], [2.818, 5.676, 6.068], [5.484, 4.293, 8.552], [6.262, 5.698, 14.137], [4.62, 2.615, 6.294], [8.17, 0.663, 5.625], [8.886, 5.684, 7.09], [5.359, 9.422, 13.669], [1.065, 3.164, 10.517], [6.743, 9.551, 14.618], [1.88, 10.378, 6.54], [9.968, 5.132, 10.401], [2.305, 6.832, 13.403], [0.506, 6.199, 9.787], [4.791, 5.529, 7.757], [1.558, 7.307, 12.084], [5.374, 10.357, 12.299], [1.972, 9.331, 7.773], [1.638, 6.504, 6.818], [9.008, 2.643, 10.91], [1.462, 0.481, 13.076], [5.787, 4.41, 11.594], [9.27, 1.555, 6.49], [6.573, 7.714, 5.748], [10.081, 7.521, 9.945], [0.367, 1.914, 6.213], [4.869, 4.063, 5.562], [7.064, 0.901, 10.662], [4.868, 2.918, 7.896], [9.285, 6.987, 6.208], [3.149, 9.836, 8.765], [6.643, 3.106, 11.974], [9.59, 3.572, 8.535], [6.321, 9.27, 5.275], [5.69, 10.541, 10.723], [9.541, 9.507, 8.116], [1.902, 0.658, 10.654], [3.066, 2.214, 5.975], [1.783, 6.328, 10.813], [0.346, 6.641, 5.817], [3.835, 4.545, 19.408], [7.741, 4.498, 19.372], [9.19, 0.608, 19.913], [2.278, 0.791, 22.018], [7.751, 0.199, 17.738], [7.528, 9.883, 21.54], [4.14, 9.522, 19.498], [5.776, 7.478, 23.553], [9.03, 1.681, 17.92], [2.195, 3.305, 19.81], [9.327, 5.834, 19.91], [5.702, 2.881, 16.735], [9.277, 6.039, 22.03], [2.274, 4.664, 23.503], [7.531, 3.374, 23.126], [3.904, 8.583, 17.744], [4.029, 8.626, 23.124], [7.916, 5.764, 17.843], [0.529, 7.155, 21.737], [4.026, 1.909, 21.733], [4.028, 7.157, 21.735], [2.276, 9.915, 23.486], [8.169, 7.253, 14.046], [7.418, 9.847, 19.456], [3.421, 5.476, 15.175], [4.166, 2.907, 18.154], [6.769, 2.011, 15.368], [9.119, 8.596, 19.567], [9.276, 7.477, 23.552], [2.278, 6.038, 22.03], [2.512, 0.512, 19.716], [0.601, 4.548, 19.327], [4.255, 3.197, 15.138], [5.979, 8.394, 19.325], [5.777, 6.041, 22.027], [2.232, 1.942, 18.239], [9.282, 2.224, 23.546], [1.24, 3.576, 17.512], [7.528, 8.628, 23.124], [0.486, 8.592, 17.827], [7.533, 4.633, 21.547], [0.532, 1.908, 21.728], [0.523, 9.88, 21.539], [7.215, 2.946, 18.144], [5.78, 9.92, 23.496], [0.51, 6.073, 17.966], [4.033, 9.881, 21.54], [9.282, 4.667, 23.504], [0.473, 9.812, 19.416], [2.278, 2.221, 23.553], [5.784, 5.329, 19.656], [2.096, 7.704, 15.925], [4.023, 4.631, 21.547], [4.027, 3.374, 23.128], [5.67, 0.432, 19.875], [5.778, 4.667, 23.498], [2.222, 7.343, 18.072], [2.147, 3.615, 15.592], [9.396, 7.244, 18.179], [5.999, 4.755, 16.377], [7.526, 7.158, 21.735], [9.28, 0.789, 22.02], [5.778, 2.227, 23.549], [0.528, 8.624, 23.124], [5.778, 0.792, 22.021], [2.28, 7.475, 23.556], [9.277, 9.918, 23.495], [7.529, 1.908, 21.733], [2.247, 8.546, 19.707], [2.257, 5.865, 19.894], [0.53, 3.373, 23.126], [0.528, 4.629, 21.544], [8.343, 2.158, 14.594], [9.857, 9.516, 14.92], [1.829, 10.07, 15.144], [1.546, 3.114, 13.896], [0.954, 5.356, 15.315], [4.006, 9.69, 14.47], [6.947, 7.065, 12.705], [-0.025, 7.43, 12.446], [8.2, 5.415, 15.416], [8.141, 7.876, 16.586], [2.448, 1.547, 16.274], [9.47, 3.339, 19.18], [5.684, 6.905, 17.59], [6.669, 5.76, 11.558], [8.252, 1.272, 13.067], [2.46, 2.584, 12.077], [8.642, 3.788, 14.13], [5.465, 7.922, 13.006], [4.85, 4.723, 14.4], [0.459, 0.864, 18.122], [9.411, 1.919, 15.984], [8.318, 8.811, 15.022]]}, "notes_on_the_results": {"known_limit": "Where our DFT code holds a lanthanide's 4f shell in the core, it uses pslibrary's PAW files with an added f projector. That projector was set by agreement with VASP, so a repeat in VASP isn't wholly independent. "}, "run_times": ["melt and quench of 2 cells with the learned potential PET-MAD, 64 runs (166 atoms): 2,229 to 7,440 s each on 4 vCPUs (AMD EPYC, Intel Xeon).", "r²SCAN relaxation in our DFT code, 127 runs (166 atoms): 146 to 2,264 s each on 16 vCPUs (AMD EPYC, Intel Xeon).", "HSE06 single point in our DFT code, 4 runs (166 atoms): 524 to 1,050 s each on 16 vCPUs (AMD EPYC, Intel Xeon)."]}